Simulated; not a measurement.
{"material": "amorphous SiO₂/largely crystalline HfO₂ with an oxide layer of Bi, at 3.6×10¹⁴ cations/cm²", "family": "thinner and thicker dipole layers between amorphous silica and largely crystalline hafnia", "design": {"dopant": "Bi", "codopant": null, "share": 50, "cations": 4}, "added_cations_1e14_per_cm2": {"Bi": 3.63}, "method": "Learned potentials made this structure. NEP89 quenched the two films, and PET-MAD relaxed them, and then, with every mass set to 25 u, melted the middle of the stack at 5000 K, held it at 3200 K for 4.5 ps, cooled it to 1400 K in 9 ps and then to 100 K, and relaxed it. r²SCAN at 500 eV (PAW, Γ point, dipole correction) then relaxed it for up to 12 steps, towards 0.12 eV/Å. Atoms tagged 0 stayed where the potentials put them, and those tagged 2 moved as one body. The undoped stacks' and crystalline oxides' values were calculated beforehand in the DFT code, with the same PAW files. A threshold shift is the vacuum step of a blank, which is the same stack with a layer of HfO₂, less this stack's. The blank's layer has as many cations as this one. What HSE06 adds to the blank is taken from a blank with eight. No cell was tested for whether bonds still join the silica to the hafnia.", "check_against_measurements": "At this dose the method failed its check. With La, Al and Y, mean shifts from the blank were 0.165 V off, where predicting no shift gives 0.166, though the three came out in the measured order. From the stack with no layer, which wasn't the check's zero, they were 0.05 V off. The measured values were interpolated or scaled from other doses, and the other elements and quantities are unchecked at this one. No measured shift was compared for Bi.", "limits": "There is no silicon channel, gate metal or fixed charge, and the layer was put at the interface by hand. The potentials have no explicit long-range electrostatics. PET-MAD's energies favour large dipoles more than r²SCAN's do, so it probably exaggerates differences between layers. The slab's free faces can set its gap. The melt's height is fixed by an assumed volume for each oxide, which the added thickness mostly repeats.", "note": "This is one small glass. Its step scatters from glass to glass by 0.6 to 1.2 V, depending on the layer, so only the mean of many is a prediction. A state's shares are as the DFT code divides it among the atoms, and another division would give other shares.", "zero_of_the_shifts": "The blank only adds HfO₂ to HfO₂, which should shift nothing, yet its vacuum step lies 0.21 ± 0.05 V from that of the stack with no layer, for an unknown cause. So the zero of these shifts is unsure by about that much, and those from the blank were mostly more negative than the measured ones.", "threshold_shift_of_all_cells_V": {"mean": -0.483, "standard_error": 0.069, "cells": 128, "mean_from_the_stack_with_no_layer": -0.269}, "r2SCAN": {"vacuum_step_hafnia_less_silica_eV": -1.207, "slab_gap_eV": 3.905, "highest_filled_state_shares": {"O": 0.95, "Si": 0.0, "Hf": 0.05, "Bi": 0.0}, "lowest_empty_state_shares": {"O": 0.44, "Si": 0.02, "Hf": 0.16, "Bi": 0.38}, "threshold_shift_V": 0.088, "largest_force_left_eV_per_angstrom": 0.047, "dopants": {"Bi": {"effective_coordination_number": 3.28, "oxygen_bond_angstrom": 2.141, "share_of_its_oxygens_on_Si": 0.58, "share_of_its_oxygens_on_Hf": 0.42}}, "Si_O_Si_bridges": 44, "oxygens_on_one_Si": 8, "O_O_bonds": 0}, "HSE06_on_that_structure": {"vacuum_step_hafnia_less_silica_eV": -1.263, "slab_gap_eV": 4.848}, "structure_from_the_learned_potentials": {"cell_angstrom": [10.5, 10.5, 28.0], "elements": "O O O O Si O O Si O O O Si O O Si O O Si O O O O O O O O O O Si O Si O Si O O Si O Si O O O O Si O Si O O Si O O Si Si Si O O Si O O O O O Si Si O Si Si O Si Si Si O O O O O O O O O O O Hf Hf O Hf Hf O O O O O O O O O O O O O Hf O Hf O Hf O O O Hf O O O O Hf O O O O O Hf O Hf O Hf Hf Hf Hf Hf Hf Hf Hf O O O Hf Hf O O Hf O O O Hf O Hf Bi O O O O O Bi Bi Bi O", "tags": "1011110101001111001100110100100110001000100101010101011100000001010010011121111122212121112221212222221212111222111122121121111121221222222211121111111111", "positions_angstrom": [[1.451, 2.074, 9.763], [8.316, 8.392, 5.449], [4.591, 1.79, 17.086], [9.795, 1.251, 11.118], [2.625, 2.04, 10.89], [0.001, 3.188, 12.295], [6.318, 6.711, 5.27], [8.008, 6.393, 13.835], [1.421, 1.264, 5.524], [5.41, 9.592, 10.525], [6.534, 1.057, 5.949], [5.37, 5.598, 5.962], [3.86, 1.187, 10.285], [5.475, 3.542, 11.453], [7.873, 7.256, 10.792], [2.947, 3.562, 11.343], [9.181, 1.003, 5.59], [1.27, 0.757, 8.821], [7.355, 1.914, 17.008], [7.935, 3.202, 11.424], [0.269, 9.429, 5.725], [5.67, 9.144, 5.757], [8.278, 7.22, 12.397], [3.193, 7.568, 8.663], [2.613, 5.385, 7.565], [3.462, 8.039, 11.259], [7.86, 4.992, 8.126], [8.038, 2.604, 7.307], [4.241, 4.563, 11.292], [3.978, 0.631, 5.725], [2.709, 4.539, 6.181], [8.864, 6.114, 10.114], [5.068, 8.218, 11.316], [3.137, 3.019, 6.478], [5.168, 0.045, 8.022], [8.206, 8.943, 8.349], [1.318, 9.908, 9.689], [0.126, 0.5, 6.108], [1.202, 4.577, 5.589], [2.591, 0.856, 7.894], [4.155, 5.297, 9.811], [9.595, 8.329, 7.771], [6.825, 8.054, 6.032], [6.235, 7.156, 10.717], [2.78, 1.459, 6.393], [6.372, 1.457, 10.084], [8.992, 4.563, 5.787], [4.946, 6.623, 13.689], [10.44, 6.802, 5.796], [6.685, 1.418, 12.797], [10.389, 5.257, 6.269], [0.331, 1.542, 12.404], [3.793, 6.082, 8.406], [10.189, 0.941, 13.731], [9.729, 3.624, 9.698], [6.558, 2.338, 11.46], [3.939, 5.173, 5.293], [8.042, 10.459, 7.784], [7.034, 8.044, 7.66], [0.086, 0.824, 7.72], [4.993, 6.322, 7.363], [9.786, 8.22, 6.155], [7.77, 4.099, 6.777], [8.234, 8.644, 9.956], [9.235, 4.966, 8.996], [5.173, 0.428, 9.647], [6.305, 4.276, 6.118], [5.329, 0.082, 6.399], [9.448, 2.864, 11.057], [7.97, 1.132, 6.672], [10.423, 5.112, 7.904], [1.91, 1.27, 12.167], [4.242, 5.593, 12.56], [7.442, 5.263, 17.087], [5.7, 7.046, 22.676], [1.909, 7.009, 18.552], [9.84, 3.599, 19.071], [7.088, 3.542, 18.943], [4.587, 7.046, 18.937], [7.11, 7.003, 18.871], [8.462, 1.794, 20.913], [1.742, 8.791, 22.302], [4.329, 0.043, 21.203], [4.56, 0.051, 19.075], [9.576, 3.545, 21.202], [5.953, 5.308, 18.606], [5.741, 5.289, 20.72], [2.13, 1.767, 17.046], [7.456, 8.775, 17.224], [9.856, 7.018, 18.914], [8.142, 7.041, 22.728], [2.89, 0.042, 22.726], [3.213, 5.293, 20.914], [1.872, 0.01, 18.873], [0.449, 7.044, 22.674], [1.858, 3.545, 18.873], [5.7, 3.542, 22.677], [0.492, 8.791, 20.717], [2.89, 3.542, 22.73], [1.742, 5.292, 22.302], [8.141, 0.042, 22.726], [6.994, 8.791, 22.303], [2.167, 8.906, 16.905], [1.742, 1.79, 22.302], [4.565, 3.502, 19.091], [0.49, 5.293, 20.716], [0.813, 7.02, 14.909], [0.81, 8.761, 18.503], [8.461, 7.402, 15.081], [3.213, 1.794, 20.913], [8.464, 8.792, 20.913], [8.462, 5.293, 20.912], [8.476, 7.039, 17.346], [7.053, 0.108, 18.819], [4.061, 6.826, 15.021], [9.947, 8.827, 16.93], [8.141, 3.544, 22.729], [5.74, 1.784, 20.72], [3.473, 7.056, 16.994], [0.49, 1.783, 20.718], [3.326, 3.497, 17.475], [4.636, 8.86, 17.085], [6.993, 1.79, 22.304], [5.963, 8.771, 18.609], [3.33, 0.043, 17.459], [0.8, 5.301, 18.519], [8.531, 3.544, 17.544], [8.484, 0.104, 17.362], [4.327, 3.544, 21.206], [5.949, 1.812, 18.593], [2.89, 7.042, 22.727], [5.741, 8.79, 20.719], [9.95, 5.16, 16.907], [9.579, 0.043, 21.201], [6.993, 5.292, 22.304], [3.213, 8.792, 20.913], [0.45, 3.544, 22.672], [4.328, 7.044, 21.203], [5.7, 0.043, 22.675], [0.449, 0.043, 22.674], [9.847, 0.009, 18.981], [0.721, 1.763, 18.571], [8.98, 5.114, 14.007], [9.579, 7.043, 21.201], [8.187, 1.729, 14.323], [5.281, 8.049, 12.93], [2.108, 5.102, 16.84], [6.444, 5.993, 13.99], [4.586, 5.18, 17.146], [8.311, 10.434, 15.309], [1.781, 7.932, 10.1], [10.12, 8.782, 14.79], [0.468, 5.034, 14.906], [9.823, 1.882, 17.112]]}, "structure_after_r2SCAN": {"cell_angstrom": [10.5, 10.5, 28.0], "elements": "O O O O Si O O Si O O O Si O O Si O O Si O O O O O O O O O O Si O Si O Si O O Si O Si O O O O Si O Si O O Si O O Si Si Si O O Si O O O O O Si Si O Si Si O Si Si Si O O O O O O O O O O O Hf Hf O Hf Hf O O O O O O O O O O O O O Hf O Hf O Hf O O O Hf O O O O Hf O O O O O Hf O Hf O Hf Hf Hf Hf Hf Hf Hf Hf O O O Hf Hf O O Hf O O O Hf O Hf Bi O O O O O Bi Bi Bi O", "tags": "1011110101001111001100110100100110001000100101010101011100000001010010011121111122212121112221212222221212111222111122121121111121221222222211121111111111", "positions_angstrom": [[1.459, 2.071, 9.758], [8.316, 8.392, 5.449], [4.307, 1.744, 16.661], [9.818, 1.225, 11.094], [2.638, 1.994, 10.876], [0.027, 3.142, 12.288], [6.318, 6.711, 5.27], [7.82, 6.265, 13.649], [1.421, 1.264, 5.524], [5.511, 9.638, 10.498], [6.534, 1.057, 5.949], [5.37, 5.598, 5.962], [3.868, 1.148, 10.277], [5.524, 3.632, 11.384], [7.815, 7.251, 10.701], [2.979, 3.503, 11.324], [9.181, 1.003, 5.59], [1.27, 0.757, 8.821], [7.083, 1.844, 16.561], [7.958, 3.144, 11.416], [0.269, 9.429, 5.725], [5.67, 9.144, 5.757], [8.156, 7.186, 12.3], [3.183, 7.563, 8.653], [2.613, 5.385, 7.565], [3.466, 8.173, 11.18], [7.86, 4.992, 8.126], [8.038, 2.604, 7.307], [4.221, 4.548, 11.217], [3.978, 0.631, 5.725], [2.709, 4.539, 6.181], [8.859, 6.136, 10.074], [5.078, 8.262, 11.224], [3.137, 3.019, 6.478], [5.168, 0.045, 8.022], [8.206, 8.943, 8.349], [1.298, 9.912, 9.69], [0.126, 0.5, 6.108], [1.202, 4.577, 5.589], [2.591, 0.856, 7.894], [4.137, 5.252, 9.749], [9.595, 8.329, 7.771], [6.825, 8.054, 6.032], [6.179, 7.159, 10.574], [2.78, 1.459, 6.393], [6.359, 1.542, 9.973], [8.992, 4.563, 5.787], [4.822, 6.633, 13.516], [10.44, 6.802, 5.796], [6.538, 1.412, 12.676], [10.389, 5.257, 6.269], [0.353, 1.488, 12.395], [3.793, 6.082, 8.406], [10.213, 0.862, 13.697], [9.752, 3.643, 9.716], [6.532, 2.37, 11.376], [3.939, 5.173, 5.293], [8.042, 10.459, 7.784], [7.034, 8.044, 7.66], [0.086, 0.824, 7.72], [4.993, 6.322, 7.363], [9.786, 8.22, 6.155], [7.77, 4.099, 6.777], [8.228, 8.662, 9.95], [9.235, 4.966, 8.996], [5.197, 0.451, 9.62], [6.305, 4.276, 6.118], [5.329, 0.082, 6.399], [9.472, 2.835, 11.048], [7.97, 1.132, 6.672], [10.423, 5.112, 7.904], [1.932, 1.23, 12.152], [4.108, 5.644, 12.392], [7.169, 5.207, 16.706], [5.414, 6.989, 22.255], [1.627, 6.961, 18.194], [9.563, 3.534, 18.652], [6.815, 3.464, 18.522], [4.301, 6.996, 18.529], [6.809, 6.943, 18.486], [8.176, 1.738, 20.493], [1.456, 8.735, 21.881], [4.043, -0.014, 20.782], [4.278, 0.019, 18.65], [9.29, 3.488, 20.782], [5.678, 5.24, 18.193], [5.454, 5.232, 20.299], [1.839, 1.729, 16.624], [7.194, 8.713, 16.855], [9.587, 6.966, 18.548], [7.856, 6.984, 22.307], [2.604, -0.014, 22.306], [2.927, 5.236, 20.494], [1.602, -0.027, 18.45], [0.163, 6.988, 22.253], [1.589, 3.494, 18.457], [5.414, 3.485, 22.257], [0.206, 8.734, 20.296], [2.604, 3.485, 22.309], [1.456, 5.235, 21.881], [7.855, -0.015, 22.305], [6.708, 8.734, 21.882], [1.89, 8.834, 16.509], [1.456, 1.733, 21.881], [4.288, 3.436, 18.669], [0.204, 5.236, 20.295], [0.58, 6.933, 14.373], [0.548, 8.716, 18.12], [8.28, 7.278, 14.86], [2.927, 1.737, 20.493], [8.178, 8.735, 20.492], [8.176, 5.237, 20.491], [8.213, 6.972, 17.005], [6.779, 0.066, 18.417], [3.841, 6.849, 14.751], [9.698, 8.76, 16.557], [7.855, 3.487, 22.309], [5.454, 1.728, 20.299], [3.194, 7.033, 16.673], [0.204, 1.727, 20.297], [3.052, 3.449, 17.056], [4.367, 8.832, 16.696], [6.707, 1.734, 21.883], [5.686, 8.728, 18.204], [3.048, 0.003, 17.03], [0.529, 5.251, 18.142], [8.252, 3.492, 17.136], [8.219, 0.011, 16.989], [4.041, 3.487, 20.785], [5.661, 1.752, 18.164], [2.604, 6.985, 22.307], [5.455, 8.733, 20.299], [9.687, 5.127, 16.543], [9.293, -0.014, 20.78], [6.707, 5.235, 21.883], [2.927, 8.736, 20.492], [0.164, 3.488, 22.251], [4.042, 6.988, 20.782], [5.414, -0.013, 22.255], [0.163, -0.014, 22.253], [9.579, -0.047, 18.575], [0.447, 1.719, 18.146], [8.74, 4.954, 13.756], [9.292, 6.986, 20.78], [8.1, 1.689, 14.138], [5.292, 8.052, 12.825], [1.833, 5.088, 16.449], [6.257, 5.899, 13.824], [4.313, 5.115, 16.748], [8.092, 10.311, 14.93], [1.766, 7.936, 10.086], [9.883, 8.702, 14.407], [0.273, 4.948, 14.577], [9.543, 1.821, 16.692]]}, "run_times": ["melt and quench of 2 cells with the learned potential PET-MAD, 64 runs (154 atoms): 1,754 to 5,091 s each on 4 vCPUs (AMD EPYC, Intel Xeon).", "r²SCAN relaxation, 128 runs (154 atoms): 95 to 1,143 s each on 16 vCPUs (AMD EPYC, Intel Xeon).", "HSE06 single point, 4 runs (154 atoms): 344 to 1,081 s each on 16 vCPUs (AMD EPYC, Intel Xeon)."]}